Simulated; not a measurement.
{"formula": "TlAg2PtBr8", "space_group": "P-1", "property": "orbital make-up of the electronic states", "method": {"name": "r²SCAN+rVV10, with Löwdin's projections of the states", "program": "our DFT code", "known_error": "In our tests on 61 crystals, our DFT code and VASP agreed within 0.05 eV on a centre and 1 point on a share nine times in ten, but another choice of orbitals often changes a share by 10 to 60% of itself, and typically moves a centre by 0.1 eV, or by 0.3 for an early metal's d and 0.7 for a metal's p."}, "notes": ["Our DFT code projects the states on free atoms' orbitals, made orthogonal by Löwdin's method, and our own script averages over energy, so counts and shares are approximate.", "A shell's centre is the mean energy of the middle 80% of its filled states, over all its element's atoms, and its marks are the means around their 10% and 90% points. Its count includes its share of the bonds, so a formally empty shell has one too.", "Energies are from the Fermi level, and states are counted down to −12 eV, or −17 for Tl 6s, Tl 6p and Br 4p. A shell may have gaps between its marks, so its centre is a mean and needn't be a level. Weight in a distant band can pull a mark far out, and the centre too.", "Densities of states are of both spins, and are converged to about 5%, except beside narrow peaks and in dips. Those at the Fermi level are averaged over about 0.1 eV, so beside a steep edge they take in its tail.", "The rest of the states lies in shells that aren't named, such as most elements' outer s, or in no orbital, as between the atoms. Most metals' empty p shells aren't projected on, so their neighbours' counts and shares take in part of that weight.", "These states are calculated without spin–orbit coupling, which would split Br 4p, Pt 5d and Tl 6p."], "caution": "The crystal's structure or ground state is in some doubt; see the notes after the results.", "structure": {"cell": {"a": 6.24, "b": 6.434, "c": 8.532, "alpha": 85.26, "beta": 84.46, "gamma": 88.27}, "sites": [["Tl", "1a", 0, 0, 0], ["Ag", "2i", 0.4083, 0.443, 0.2423], ["Pt", "1b", 0, 0, 0.5], ["Br", "2i", 0.1886, 0.7877, 0.706], ["Br", "2i", 0.2594, 0.8651, 0.2895], ["Br", "2i", 0.2377, 0.2979, 0.5213], ["Br", "2i", 0.3064, 0.3314, 0.9635]], "relaxed_in": "r²SCAN+rVV10", "starting_structure": "a calculated one from the Alexandria database"}, "values": {"filled_shells": {"Tl 6s": {"electrons_per_atom": 1.7, "centre_eV": -4.67, "lower_mark_eV": -6.6, "upper_mark_eV": -0.3}, "Tl 6p": {"electrons_per_atom": 1.1, "centre_eV": null, "lower_mark_eV": null, "upper_mark_eV": -1.7}, "Ag 4d": {"electrons_per_atom": 9.8, "centre_eV": -2.94, "lower_mark_eV": -4.2, "upper_mark_eV": -1.4}, "Pt 5d": {"electrons_per_atom": 8.3, "centre_eV": -4.26, "lower_mark_eV": -5.8, "upper_mark_eV": -1.6}, "Br 4p": {"electrons_per_atom": 5.3, "centre_eV": -2.77, "lower_mark_eV": -5.3, "upper_mark_eV": -1.0}}, "states_at_the_fermi_level_per_eV_per_atom": 0.24, "mean_states_per_eV_per_atom_in_ranges_from_the_fermi_level": {"−1.5 to 0 eV": 0.75, "−0.3 to 0 eV": 0.25, "0 to 0.3 eV": 0.27, "0 to 1.5 eV": 0.28}, "shares_at_the_fermi_level_percent": {"Br 4p": 59, "Tl 6s": 25, "Ag 4d": 8, "Pt 5d": 4, "Tl 6p": 1, "the rest": 3}, "states_at_the_fermi_level_per_eV_per_atom_of_its_element": {"Tl 6s": 0.72, "Tl 6p": 0.018, "Ag 4d": 0.12, "Pt 5d": 0.11, "Br 4p": 0.21}}, "ground_state": {"method": "r²SCAN+rVV10", "program": "our DFT code", "energy_above_hull_meV_per_atom": 74, "magnetic_order": "none"}, "notes_on_the_results": {"notes": ["Part of Tl 6p lies far down, among the s bands, which pull its lower mark down to −15.3 eV, and can pull its centre too, which comes out at −6.00 eV, so neither is given as a value.", "Within 1.5 eV of the Fermi level the density of states, per eV and atom and averaged over about 0.1 eV, is highest (1.74) at the lower end of that range. Within 1.5 eV of the Fermi level it is lowest (0.000) at the upper end of that range.", "The remaining notes are on the crystal's structure and ground state.", "The ground state's Fermi level lies about 0.3 eV below a gap of about 0.3 eV, with 1 hole between them for every 12 atoms.", "In our runs, under 1% of the halogen-rich crystals that began from a measured structure were metals without moments. So the real crystal may distort, split its valences or take moments, and have a gap, though HSE06 seldom opened one in such a metal's own structure."]}, "run_times": {"this_property": ["Our DFT code, r²SCAN+rVV10 single point with density of states (12 atoms, 180 k-points, 880-point k-mesh for the density of states): 1.9 min on 16 vCPUs (Intel Xeon)."]}}